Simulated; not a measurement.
{"formula": "Co2(SeO3)F2", "space_group": "Pnma", "property": "dielectric response", "method": {"name": "r²SCAN+U (U = 2.3 eV on Co) finite displacements for the vibrations and the Born charges, by forces and Berry phases, and HSE06 perturbation theory for the electronic permittivity, at 0 K, in its magnetic order", "program": "dft", "known_error": "In our tests of this method on magnetic insulators in which HSE06 gave a value, most of them with a U, the electronic permittivity was typically 5% from the measured one (12 crystals, whose mean errors reached 10%), and the static one typically 7% (15, many measured at room temperature, whose mean errors reached 21%)."}, "notes": ["Perturbation theory here doesn't take r²SCAN with spin, so the electronic permittivity is HSE06's, on the same structure.", "The indices and the reflectance, at normal incidence, hold well below the gap and above the vibrations, and the polarisability is by Clausius and Mossotti's relation. A single permittivity is a mean over directions, and the single index and the reflectance follow from the mean electronic permittivity. The principal indices are listed lowest first, and the birefringence is their spread.", "Tensors have x along a and y in the plane of a and b, and a Born tensor is that of the atom at its site's listed position, with a row for each direction of the field. An element's sites are numbered in the structure's order.", "The listed frequencies are harmonic, at Γ and transverse, with each degenerate set given once. Stability away from Γ wasn't calculated.", "The remaining notes are on the crystal's structure and ground state.", "In our tests on oxides, the gap in r²SCAN with a U missed measured ones by 0.5 eV on average, and was about as often too wide as too narrow.", "r²SCAN+U can choose the wrong magnetic order, or give one to a crystal that really has none."], "values": {"static_permittivity": 7.04, "electronic_permittivity": 3.17, "ionic_permittivity": 3.86, "refractive_index": 1.78, "principal_refractive_indices": [1.715, 1.784, 1.843], "birefringence": 0.128, "reflectance_below_the_gap": 0.079, "electronic_polarisability_Å3_per_formula_unit": 9.77, "static_permittivity_tensor": [[7.11, 0, 0], [0, 8.2, 0], [0, 0, 5.81]], "electronic_permittivity_tensor": [[3.18, 0, 0], [0, 3.4, 0], [0, 0, 2.94]], "born_charges_e": [{"site": "Co", "mean": 2.32, "tensor": [[2.26, 0.29, 0.08], [0.09, 2.44, -0.03], [-0.13, 0.22, 2.26]]}, {"site": "Se", "mean": 2.76, "tensor": [[3.12, 0, 0.57], [0, 3.23, 0], [0.57, 0, 1.92]]}, {"site": "O1", "mean": -1.6, "tensor": [[-1.69, 0, -1.25], [0, -1.44, 0], [-0.49, 0, -1.66]]}, {"site": "O2", "mean": -1.66, "tensor": [[-1.52, -0.55, -0.44], [-0.84, -2.35, -0.47], [0.01, 0.13, -1.12]]}, {"site": "F", "mean": -1.24, "tensor": [[-1.46, 0.06, -0.06], [0.01, -0.99, -0.21], [-0.06, -0.17, -1.27]]}], "infrared_active_frequencies_cm-1": [91, 104, 117, 131, 143, 147, 167, 181, 190, 199, 225, 230, 232, 245, 256, 283, 299, 309, 313, 332, 338, 358, 368, 383, 390, 402, 493, 529, 530, 641, 669, 694, 796, 797], "permittivity_that_each_adds": [0.0, 0.04, 0.07, 0.01, 0.01, 0.0, 0.05, 0.37, 0.16, 0.0, 0.13, 0.01, 0.78, 0.06, 0.01, 0.01, 0.04, 0.43, 0.1, 0.15, 0.12, 0.3, 0.01, 0.04, 0.03, 0.18, 0.01, 0.09, 0.08, 0.19, 0.05, 0.29, 0.03, 0.01], "other_optical_frequencies_cm-1": [74, 108, 115, 122, 126, 131, 132, 136, 144, 148, 148, 165, 167, 172, 174, 181, 182, 188, 189, 195, 216, 222, 234, 239, 241, 247, 248, 255, 255, 275, 277, 278, 287, 290, 304, 308, 316, 322, 354, 366, 372, 373, 414, 417, 420, 422, 430, 482, 491, 493, 503, 517, 645, 688, 693, 772, 811, 820, 831], "highest_polar_longitudinal_frequency_cm-1": 816}, "structure": {"cell": {"a": 7.299, "b": 10, "c": 5.337}, "sites": [["Co", "8d", 0.0927, 0.0651, 0.2469], ["Se", "4c", 0.3162, 0.25, 0.6476], ["O", "4c", 0.164, 0.25, 0.3964], ["O", "8d", 0.0423, 0.6204, 0.0742], ["F", "8d", 0.1584, 0.5456, 0.5739]], "relaxed_in": "r²SCAN+U (U = 2.3 eV on Co)", "starting_structure": "a measured one from the Crystallography Open Database"}, "ground_state": {"method": "r²SCAN+U", "program": "dft", "energy_above_hull_meV_per_atom": 0, "magnetic_order": "antiferromagnetic"}, "notes_on_the_results": {"notes": ["Of the 3.86 that the ions add to the mean permittivity, 0.78 comes from the vibration at 232 cm⁻¹ (kinetic energy 42% O, 36% Co and 18% F), 0.43 from that at 309 cm⁻¹ (66% F, 18% Co and 11% O) and 0.37 from that at 181 cm⁻¹ (39% O, 33% Co and 19% Se). The polar vibrations' mean frequency, weighted by what each adds and taken over inverse squares, is 259 cm⁻¹. That leaves out those under 117 cm⁻¹, which together add only 0.04.", "The lowest optical vibration's kinetic energy is 57% Co, 20% Se, 12% F and 11% O, and the highest one's 89% O and 11% Se.", "The structure's symmetry forbids piezoelectricity.", "For comparison, the crystal was relaxed again and calculated wholly in PBEsol, with a U of 3.32 eV on Co. Its volume there is 1.2% smaller. That gives a mean electronic permittivity of 3.79 and a static one of 7.91, with the lowest vibration at 70 cm⁻¹. That relaxation, and any run in PBEsol with phonons or Berry phases, count in this record's times, but not in its values."]}, "run_times": {"this_property": ["r²SCAN+U finite-difference Γ-point phonons with their ground state (32 atoms, 36 k-points, spin-polarised): 94 min on 16 vCPUs (AMD EPYC).", "r²SCAN+U single point with Berry-phase polarisation, 27 runs (32 atoms, 60 k-points, spin-polarised): 3.9 to 9.0 min each on 16 vCPUs (AMD EPYC), summing to 2.5 h.", "HSE06 single point (32 atoms, 8 k-points, spin-polarised): 6.7 min on 16 vCPUs (AMD EPYC).", "HSE06 DFPT permittivity and Born charges with their ground state (32 atoms, 8 k-points, spin-polarised): 35 min on 32 vCPUs (AMD EPYC).", "PBEsol+U single point, 2 runs (32 atoms, 36 k-points, spin-polarised): 57 to 66 s each on 4 vCPUs (AMD EPYC).", "PBEsol+U single point (32 atoms, 96 k-points, spin-polarised): 41 s on 16 vCPUs (AMD EPYC).", "PBEsol+U search for the lowest filling of the orbitals (32 atoms, 8 k-points, spin-polarised, light settings): 4.6 min on 4 vCPUs (AMD EPYC).", "PBEsol+U relaxation (32 atoms, 36 k-points, spin-polarised, 7 steps): 57 s on 16 vCPUs (AMD EPYC).", "PBEsol+U single point with band energies, 2 runs (32 atoms, 96 k-points, spin-polarised): 43 s (bands at 11 k-points) and 71 s (bands at 55 k-points) on 16 vCPUs (AMD EPYC).", "PBEsol+U DFPT Γ-point phonons, permittivity and Born charges with their ground state (32 atoms, 36 k-points, spin-polarised): 1.9 h on 16 vCPUs (AMD EPYC).", "Together these used 117 vCPU-hours."]}}